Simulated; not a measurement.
{"formula": "AuAlTe2", "space_group": "Pccm", "property": "effective masses", "method": {"name": "r²SCAN+rVV10 without spin–orbit coupling or phonons, as the bare bands' conductivity masses, averaged over each edge's carriers at 300 K", "program": "The DFT code and BoltzTraP2 26.3.1", "known_error": "In our tests against HSE06 with spin–orbit coupling, r²SCAN's mean masses were 8% off for the electrons of 12 semiconductors and 13% off for the holes of nine, which were mostly too light."}, "notes": ["The layers lie in the bc plane.", "A carrier's mass is the harmonic mean over directions.", "The distance to the next band is the least at one k-point, among the states within 0.1 eV of the edge.", "Spin–orbit coupling on its heavy atoms can change the masses markedly.", "Coordinates of k are in the reciprocal axes of the conventional cell.", "The remaining notes are on the crystal's structure and ground state.", "Without spin–orbit coupling, a narrow gap in r²SCAN+rVV10 of a compound of Sb, Te, Hg or Tl can be too wide as well as too narrow.", "With spin–orbit coupling a gap in r²SCAN+rVV10 is usually too narrow, so it needn't be nearer the real one than the gap without."], "values": {"electron_mass_mₑ": 0.34, "electron_masses_by_direction_mₑ": {"along c": 0.27, "along b": 0.3, "along a": 0.58}, "electron_mass_within_layers_mₑ": 0.28, "electron_density_of_states_mass_mₑ": 0.35, "effective_density_of_conduction_states_at_300_K_per_cm3": 5.1e+18, "conduction_bottom_at": "Γ", "distance_to_the_next_conduction_band_eV": 0.78, "hole_mass_mₑ": 0.54, "hole_masses_by_direction_mₑ": {"along c": 0.34, "along a": 0.6, "along b": 1.1}, "hole_mass_within_layers_mₑ": 0.52, "hole_density_of_states_mass_mₑ": 0.58, "effective_density_of_valence_states_at_300_K_per_cm3": 1.1e+19, "valence_top_at": "zone-boundary point k = (0, 0.5, 0)", "distance_to_the_next_valence_band_eV": 0.32}, "structure": {"cell": {"a": 5.292, "b": 7.152, "c": 6.552}, "sites": [["Au", "2a", 0, 0, 0], ["Al", "2g", 0, 0.5, 0.25], ["Te", "4q", 0.2814, 0.2955, 0]], "relaxed_in": "r²SCAN+rVV10", "starting_structure": "a calculated one from the Alexandria database"}, "ground_state": {"method": "r²SCAN+rVV10", "program": "dft", "energy_above_hull_meV_per_atom": 32, "magnetic_order": "none"}, "notes_on_the_results": {"notes": ["The remaining notes are on the crystal's structure and ground state.", "Another structure of this formula, one from OQMD in space group Ibam, lies 24 meV per atom below the crystal."]}, "run_times": {"this_property": ["r²SCAN+rVV10 single point with band energies (8 atoms, 48 k-points, bands at 54 k-points): 19 s on 4 vCPUs (AMD EPYC).", "r²SCAN+rVV10 single point with band energies, 5 runs (8 atoms, 48 k-points): from 8 s (bands at 168 k-points) to 12 s (bands at 320 k-points) on 16 vCPUs (AMD EPYC), summing to 53 s.", "BoltzTraP2, band interpolation and Boltzmann transport (8 atoms, 3 bands, 611 irreducible k-points): 16 s on 4 vCPUs (Intel Xeon).", "Together these used 16 vCPU-minutes."]}}